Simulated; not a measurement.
{"formula": "GaMo4Se8", "space_group": "F-43m", "property": "piezoelectric response", "method": {"name": "r²SCAN, from the Berry phases and stresses of strained cells, the Born charges and the vibrations at Γ, at 0 K", "program": "dft", "known_error": "In our tests of r²SCAN on three crystals like wurtzite, d₃₃ was 2 to 20% from the measured one, and a soft crystal's coefficients, or those whose electrons' and atoms' parts largely cancel, can be much further off; none of those tests was on a magnet."}, "notes": ["The coefficients are the independent ones of one domain, in Voigt's notation, with x along a and y in the plane of a and b. e is for a held strain, and d for a free crystal.", "The remaining notes are on the crystal's structure and ground state.", "r²SCAN can choose the wrong magnetic order, or give one to a crystal that really has none."], "caution": "The crystal's structure or ground state is in some doubt; see the notes after the results.", "structure": {"cell": {"a": 10.252}, "sites": [["Ga", "4a", 0, 0, 0], ["Mo", "16e", 0.4007, 0.4007, 0.4007], ["Se", "16e", 0.1361, 0.1361, 0.1361], ["Se", "16e", 0.6352, 0.6352, 0.6352]], "relaxed_in": "r²SCAN", "starting_structure": "a measured one from the Crystallography Open Database"}, "values": {"largest_longitudinal_e_C_per_m2": null, "largest_longitudinal_d_pC_per_N": null, "largest_shear_d_pC_per_N": null, "size_of_hydrostatic_d_pC_per_N": null, "largest_longitudinal_g_mV_m_per_N": null, "largest_thickness_coupling_k2_percent": null, "largest_shear_thickness_coupling_k2_percent": null, "largest_clamped_film_e31f_C_per_m2": null, "largest_harvesting_figure_GPa": null, "e_C_per_m2": null, "d_pC_per_N": null}, "ground_state": {"method": "r²SCAN", "program": "dft", "energy_above_hull_meV_per_atom": 15, "magnetic_order": "ferromagnetic", "kind_of_order_is_decided_in_this_method": false}, "notes_on_the_results": {"notes": ["No reliable coefficients were found. With the atoms free, the lowest eigenvalue of the elastic constants, which counts a shear's constant twice, is −26.9 GPa, so in this method the structure is mechanically unstable. The lowest eigenvalue belongs to a strain in the proportions ε₅ = ε₆ = 1, with x along a and y in the plane of a and b. What the strained cells gave in r²SCAN follows. Those numbers are for a cell that is held in this shape, and don't count as results. Elastic constants, with the atoms free and no field: C₁₁ = 136, C₁₂ = 57.1 and C₄₄ = 32.0 GPa. Piezoelectric stress coefficient: e₁₄ = −0.08 C/m².", "The remaining notes are on the crystal's structure and ground state.", "The magnetic order is undecided, since the lowest states are too close to rank with confidence.", "A distortion to a lower symmetry strains the crystal by up to 0.9% and shifts atoms by up to 0.05 Å, which is averaged out in the structure that is given.", "In r²SCAN, a gap as narrow as this crystal's is often half the real one, or less."]}, "run_times": {"this_property": ["r²SCAN finite-difference Γ-point phonons with their ground state (13 atoms, 144 k-points, spin-polarised): 13 min on 16 vCPUs (AMD EPYC).", "r²SCAN single point with Berry-phase polarisation, 35 runs (13 atoms, spin-polarised): from 92 s to 4.8 min (both of those: 6×6×6 k-mesh) on 16 vCPUs (AMD EPYC), summing to 1.8 h.", "HSE06 single point (13 atoms, 3×3×3 k-mesh, spin-polarised): 62 s on 16 vCPUs (AMD EPYC).", "HSE06 DFPT permittivity and Born charges with their ground state (13 atoms, 3×3×3 k-mesh, 6×6×6 k-mesh for the field's response in a reduced basis, 2×2×2 k-mesh for the exact exchange in that response, spin-polarised): 40 min on 32 vCPUs (AMD EPYC).", "Together these used 54 vCPU-hours."]}}